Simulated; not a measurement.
{"material": "amorphous Si₉₃B₇ oxynitride with 23% N", "family": "silicate glasses and oxynitrides", "design": {"base": "Si", "second": "B", "second_percent": 7, "third": null, "third_percent": 0, "fourth": null, "fourth_percent": 0, "nitrogen": 23}, "nominal_atomic_percent": {"B": 2.53, "N": 14.67, "O": 49.12, "Si": 33.67}, "method": "One cell of this glass, which learned potentials quenched from the melt and DFT then relaxed. One cell's values scatter about the glass's. Springs kept the hot anions from pairing. So fast a quench leaves more disorder than a real glass has, and the composition may really crystallise or unmix. VASP then calculated the cells in r²SCAN+rVV10 at one k-point, without spin. A cell counts as relaxed if no force is over 0.15 eV/Å. A learned potential proposes how the ions follow a strain or a field, and directions in which it slides are pinned. That can leave one cell's modulus a fifth too high. The moduli are Voigt's averages, an upper bound. Neighbours are counted within 1.32 times the cation's usual distance to its three nearest anions, and their means are over the cations. The mean bond length averages each kind of bond's median. The formation energy is from the elements' crystals and molecules, whose runs had their own cutoff and k-meshes, with no correction. The electrons' responses are plain r²SCAN's. The spectrum is of independent electrons on a finer mesh, with the empty bands raised by HSE06's shift. Tauc's line is fitted where α is 30,000 to 200,000 per cm, and no gap is given where it ends well below the cells' lowest transitions. The index is at 633 nm, from ε∞ in a finite field, with that spectrum's dispersion.", "check_against_measurements": {"summary": "Against measurements on dense films and bulk glasses of oxides and oxynitrides, this method's mean error, and its root-mean-square error in a change, were: density 1% low and 5% (45 cases); Young's modulus 18% low and 21% (29 cases); index 1% high and 3% (34 cases); dielectric constant κ 3% low and 37% (76 cases); Tauc gap 13% low and 23% (31 cases, and 1 with no value). Over amorphous materials of all sorts, they were 1% high and 2% for 50 bond lengths, and 1% high and 13% for 53 coordination numbers. No formation energy or thermal conductivity was compared.", "properties": {"density": {"bar": "met", "least_change_taken_as_resolved": "12%"}, "Young's modulus": {"bar": "missed, with an error in a change of 21% (23% among films), against a bar of 11% and 64% for predicting no change", "least_change_taken_as_resolved": "26%"}, "refractive index": {"bar": "missed, with an error in a change of 4.1% among films, against a bar of 3.5% and 19% for predicting no change", "least_change_taken_as_resolved": "7%"}, "dielectric constant κ": {"bar": "missed, with an error in a change of 37% (45% among films), against a bar of 15% and 90% for predicting no change", "least_change_taken_as_resolved": "45%"}, "Tauc gap": {"bar": "missed, with an error in a change of 23%, against a bar of 9% and 39% for predicting no change", "least_change_taken_as_resolved": "26%"}, "mean bond length": {"bar": "missed, with an error in a change of 2.7% among films, against a bar of 2% and 22% for predicting no change", "least_change_taken_as_resolved": "4%"}, "mean coordination number": {"bar": "missed, with an error in a change of 13% (15% among films), against a bar of 10% and 69% for predicting no change", "least_change_taken_as_resolved": "17%"}}}, "caution": "Some of these results are doubtful; see the notes after them.", "atoms_in_the_cell": {"B": 2, "N": 14, "O": 48, "Si": 33}, "density_g_per_cm3": 2.266, "youngs_modulus_gpa": 78.185, "mean_coordination": 3.886, "mean_bond_length_angstrom": 1.641, "formation_energy_ev_per_atom": -2.417, "static_dielectric_constant": 4.412, "refractive_index": 1.56, "tauc_gap_ev": 5.945, "bulk_modulus_gpa": 48.542, "shear_modulus_gpa": 31.742, "electronic_dielectric_constant": 2.393, "hse06_gap_between_levels_at_gamma_ev": 3.793, "failures": [], "structure_from_the_learned_potential": {"cubic_cell_side_angstrom": 11.237, "positions_angstrom": {"B": [[5.257, 3.112, 7.101], [10.3, 2.001, 5.915]], "N": [[4.481, 3.438, 5.889], [3.051, 7.716, 2.41], [4.295, 8.497, 4.802], [3.621, 0.8, 7.509], [0.484, 0.178, 3.088], [10.636, 2.273, 7.093], [7.474, 10.356, 1.765], [5.192, 0.812, 1.806], [1.203, 1.308, 9.089], [3.619, 0.515, 10.365], [5.9, 10.392, 6.733], [9.899, 2.151, 9.8], [4.361, 2.82, 0.648], [2.234, 0.945, 1.515]], "O": [[8.524, 5.24, 3.077], [2.941, 9.522, 0.409], [0.436, 5.836, 10.983], [1.641, 6.237, 8.675], [10.832, 8.25, 6.539], [2.679, 4.468, 10.425], [2.307, 4.334, 7.033], [8.743, 9.862, 7.023], [0.096, 5.696, 6.579], [2.022, 9.983, 9.239], [3.979, 6.306, 6.607], [1.794, 7.304, 5.33], [2.767, 7.036, 10.925], [6.366, 10.47, 10.595], [6.868, 8.338, 5.933], [4.904, 9.431, 2.159], [6.825, 3.4, 1.956], [6.242, 10.27, 4.05], [0.386, 4.019, 8.752], [7.525, 5.676, 0.714], [4.949, 4.14, 8.007], [5.445, 6.504, 2.056], [4.9, 0.971, 5.16], [10.219, 8.084, 10.685], [10.52, 1.517, 1.115], [7.968, 1.356, 0.282], [9.982, 9.587, 1.607], [5.113, 5.316, 11.01], [2.895, 10.364, 3.543], [4.502, 9.141, 9.526], [2.647, 1.742, 4.203], [9.156, 3.637, 0.9], [10.996, 10.668, 5.71], [9.211, 10.454, 3.868], [7.004, 8.727, 8.674], [3.762, 5.912, 4.139], [0.217, 10.665, 11.036], [10.14, 6.537, 1.71], [10.878, 10.26, 8.369], [5.99, 1.986, 7.328], [6.229, 7.773, 11.01], [8.873, 10.313, 10.59], [3.285, 5.072, 1.662], [8.486, 8.007, 3.096], [10.021, 1.605, 4.69], [10.489, 6.769, 4.34], [4.773, 2.993, 3.355], [0.844, 8.107, 1.079]], "Si": [[10.127, 9.596, 0.008], [6.062, 8.994, 9.958], [7.212, 9.36, 7.196], [5.725, 9.36, 5.312], [9.391, 6.632, 3.137], [5.459, 2.548, 1.972], [4.146, 2.314, 4.671], [9.389, 2.228, 0.081], [10.984, 7.069, 0.491], [1.868, 5.863, 10.222], [3.356, 10.052, 10.179], [3.773, 1.199, 0.701], [3.876, 4.393, 0.283], [2.176, 0.534, 3.234], [11.042, 2.478, 8.705], [8.031, 4.469, 1.687], [0.536, 0.611, 1.398], [5.943, 10.622, 2.47], [7.655, 11.023, 0.177], [8.708, 9.554, 2.63], [6.08, 6.359, 0.553], [1.037, 5.048, 7.719], [2.896, 1.099, 8.881], [10.352, 9.751, 6.902], [10.506, 0.07, 4.294], [2.429, 8.072, 0.887], [0.197, 7.024, 5.657], [3.92, 6.239, 2.573], [3.865, 4.692, 6.862], [0.701, 10.939, 9.358], [5.119, 0.676, 6.772], [3.759, 9.036, 3.237], [3.425, 7.052, 5.274]]}}, "structure_relaxed_by_dft": {"cubic_cell_side_angstrom": 11.191, "positions_angstrom": {"B": [[5.25, 3.099, 7.104], [10.26, 2.027, 5.878]], "N": [[4.478, 3.431, 5.885], [3.028, 7.669, 2.405], [4.28, 8.447, 4.785], [3.615, 0.807, 7.46], [0.487, 0.176, 3.088], [10.611, 2.283, 7.056], [7.442, 10.317, 1.748], [5.163, 0.803, 1.806], [1.202, 1.318, 9.049], [3.61, 0.511, 10.306], [5.882, 10.338, 6.706], [9.852, 2.117, 9.754], [4.352, 2.801, 0.628], [2.219, 0.947, 1.504]], "O": [[8.493, 5.207, 3.087], [2.937, 9.49, 0.404], [0.442, 5.8, 10.939], [1.627, 6.226, 8.619], [10.79, 8.222, 6.531], [2.676, 4.437, 10.348], [2.286, 4.313, 6.995], [8.703, 9.833, 6.984], [0.065, 5.659, 6.544], [2.008, 9.937, 9.18], [3.968, 6.288, 6.609], [1.779, 7.269, 5.315], [2.769, 7.001, 10.869], [6.32, 10.434, 10.539], [6.84, 8.273, 5.919], [4.893, 9.369, 2.141], [6.8, 3.396, 1.948], [6.233, 10.205, 4.035], [0.37, 4.013, 8.734], [7.518, 5.671, 0.722], [4.916, 4.124, 8.015], [5.419, 6.453, 2.067], [4.929, 0.986, 5.124], [10.162, 8.044, 10.619], [10.432, 1.463, 1.123], [7.899, 1.373, 0.272], [9.944, 9.546, 1.595], [5.104, 5.291, 10.961], [2.91, 10.335, 3.529], [4.476, 9.087, 9.456], [2.64, 1.747, 4.206], [9.139, 3.625, 0.899], [10.959, 10.646, 5.705], [9.172, 10.415, 3.86], [6.992, 8.668, 8.648], [3.731, 5.863, 4.14], [0.22, 10.614, 10.984], [10.088, 6.514, 1.701], [10.811, 10.227, 8.355], [5.987, 1.976, 7.32], [6.196, 7.753, 10.989], [8.832, 10.289, 10.537], [3.256, 5.033, 1.644], [8.427, 7.975, 3.085], [9.973, 1.62, 4.656], [10.445, 6.761, 4.32], [4.75, 3.001, 3.332], [0.837, 8.083, 1.053]], "Si": [[10.079, 9.556, 11.185], [6.028, 8.95, 9.913], [7.187, 9.305, 7.171], [5.706, 9.302, 5.294], [9.342, 6.609, 3.129], [5.44, 2.537, 1.956], [4.141, 2.319, 4.655], [9.338, 2.212, 0.08], [10.931, 7.035, 0.477], [1.865, 5.835, 10.162], [3.34, 10.008, 10.119], [3.76, 1.185, 0.691], [3.863, 4.367, 0.264], [2.173, 0.544, 3.228], [10.997, 2.466, 8.672], [8.013, 4.453, 1.688], [0.526, 0.599, 1.4], [5.918, 10.57, 2.463], [7.608, 10.989, 0.166], [8.668, 9.519, 2.619], [6.061, 6.333, 0.562], [1.014, 5.025, 7.681], [2.891, 1.115, 8.834], [10.309, 9.723, 6.884], [10.463, 0.08, 4.286], [2.424, 8.038, 0.876], [0.187, 6.999, 5.641], [3.888, 6.19, 2.572], [3.85, 4.675, 6.855], [0.697, 10.908, 9.321], [5.119, 0.675, 6.738], [3.745, 8.989, 3.223], [3.408, 7.015, 5.268]]}}, "notes_on_the_results": {"known_limit": "Over the 6 cells of amorphous Si₉₃B₇ oxynitride with 23% N, 4 of the 15 B atoms have only two neighbours. The learned potential's fast quench often leaves such atoms, so boron's coordination here, and the properties that depend on it, needn't be a real glass's."}, "run_times": ["melt and quench on the learned potential PET-MAD-S 1.6 (with VASP's single points, to correct its pressure), 6 runs (97 to 102 atoms): 3,962 to 10,082 s each on 4 vCPUs (AMD EPYC, Intel Xeon).", "r²SCAN+rVV10 relaxation in VASP, 6 runs (97 to 102 atoms): 187 to 531 s each on 16 vCPUs (AMD EPYC, Intel Xeon).", "r²SCAN response to a field in VASP, 4 runs (97 to 102 atoms): 706 to 1,552 s each on 16 vCPUs (AMD EPYC, Intel Xeon).", "r²SCAN+rVV10 force constants in VASP, 4 runs (97 to 102 atoms): 373 to 875 s each on 16 vCPUs (AMD EPYC, Intel Xeon).", "r²SCAN+rVV10 elastic constants in VASP, 6 runs (97 to 102 atoms): 629 to 1,035 s each on 16 vCPUs (AMD EPYC, Intel Xeon).", "HSE06 levels in VASP, 4 runs (97 to 102 atoms): 156 to 206 s each on 16 vCPUs (AMD EPYC, Intel Xeon).", "r²SCAN optical spectrum in VASP, 4 runs (97 to 102 atoms): 303 to 584 s each on 16 vCPUs (AMD EPYC, Intel Xeon).", "r²SCAN response to a field in VASP (again, by damped steps, as the Born charges had missed their sum rule) (97 atoms): 2,563 s on 16 vCPUs (Intel Xeon)."]}